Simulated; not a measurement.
{"formula": "Ce3O3S2", "space_group": "Pnma", "property": "a calculation that gave no result", "of": {"calculation": "small strains"}, "method": {"name": "small strains, for the crystal as relaxed in r²SCAN", "program": "The DFT code for the ground state"}, "notes": ["The remaining notes are on the crystal's structure and ground state.", "r²SCAN leaves the 4f electron of trivalent Ce at the Fermi level, which can make an insulator a metal. A partly filled 4f shell has several states in r²SCAN, and a calculation can end in one that is up to 0.1 eV per atom above the lowest.", "Without a U, r²SCAN can turn an insulating oxide or halide with moments into a metal.", "r²SCAN can give a metal moments that are too large, or that the real one lacks, and can choose the wrong order."], "structure": {"cell": {"a": 6.868, "b": 3.985, "c": 21.579}, "sites": [["Ce", "4c", 0.2097, 0.25, 0.1876], ["Ce", "4c", 0.2119, 0.25, 0.867], ["Ce", "4c", 0.2789, 0.25, 0.5263], ["O", "4c", 0.1269, 0.25, 0.9747], ["O", "4c", 0.3583, 0.25, 0.6272], ["O", "4c", 0.385, 0.25, 0.3387], ["S", "4c", 0.495, 0.25, 0.078], ["S", "4c", 0.4927, 0.25, 0.7701]], "relaxed_in": "r²SCAN", "starting_structure": "a calculated one from the Materials Project"}, "ground_state": {"method": "r²SCAN", "program": "dft", "energy_above_hull_meV_per_atom": 0, "magnetic_order": "ferromagnetic"}, "notes_on_the_results": {"notes": ["A strained cell's electrons did not reach self-consistency."]}, "run_times": {"this_calculation": ["r²SCAN relaxation in a fixed cell for the elastic constants, with its SCF unconverged, 4 runs (32 atoms, 336 k-points, spin-polarised): 20 to 45 min each on 16 vCPUs (AMD EPYC), summing to 2.2 h."]}}